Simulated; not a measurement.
{"material": "amorphous B₀.₉Pr₀.₁O₁.₅ on GaN", "family": "amorphous insulators on GaN and silicon carbide", "design": {"channel": "GaN", "host": "B", "guest": "Pr", "share": 0.1, "nitrogen": 0}, "what": "one cell of amorphous B₀.₉Pr₀.₁O₁.₅", "formula": "Pr5B45O75", "method": "Quenched from the melt with the learned potential PET-MAD, which also gave the vibrations, and relaxed with its cell in r²SCAN (our DFT code). The gap with vibrations is from one snapshot, so its difference from the gap at rest is noisy. A gap is at Γ. It passes over one filled level for every 20 anions, and up to as many empty ones that are spread over fewer than ten atoms. The optical permittivity is from r²SCAN in VASP.", "check_against_measurements": {"summary": "Barriers for holes were compared with 18 photoemission values from three groups, mostly of simple oxides on GaN. A change of insulator within one group's values was 0.63 eV off, against 1.03 eV for predicting no change, but among the metal oxides alone it was hardly better than predicting no change. Barriers for electrons failed the same check (1.6 eV off, no better than no change), and oxynitrides, the interface's own dipole and the other properties are unchecked.", "properties": {"barrier for holes": {"bar": "missed, with an error in a change of 0.63 eV, where 0.5 was allowed and predicting no change gives 1.03", "least_change_taken_as_resolved": "0.65 eV"}}, "failed": {"barrier for electrons": "an error in a change of 1.63 eV, against a bar of 0.50 and 1.60 for predicting no change"}}, "known_limit": "Against 12 measured cases on GaN and SiC, ten of this method's conduction edges were within about 0.8 eV, as often high as low. MgO's was about 3 eV too low, and that of an oxide of Al and Ti 1.5 eV too high. So a change in the barrier for electrons between insulators was no better than predicting none. Where our DFT code holds a lanthanide's 4f shell in the core, it uses pslibrary's PAW files with an added f projector. That projector was set by agreement with VASP, so a repeat in VASP isn't wholly independent.", "caveats": ["The learned potential treated Pr as La. DFT has Pr with its 4f shell in the core, so the edges leave out any 4f levels.", "By our own rule, a cell is partly crystallised if its cations' strongest Bragg peak is over half a perfect crystal's. Glassy ones have 0.15 to 0.4 of it, and some lie between.", "The hybrid's gaps of these glasses can miss those of real films by about 2 eV either way. Silica's is 9.9 eV against a measured 8.9 (Afanas'ev and Stesmans, 2000), and MgO's barriers on GaN are 2.3 eV for holes and 0.1 for electrons, against a measured 1.2 and 2.8 (Supardan and colleagues, 2019)."], "quench_ps": 14.1, "partly_crystallised": false, "density_g_cm3": 2.312, "optical_permittivity_zz": 2.274, "gap_ev": {"r2scan": 5.738, "hse06": 6.636, "dielectric_dependent_pbe0": 8.861, "dielectric_dependent_pbe0_with_vibrations": 9.088}, "cations": {"B": {"anions_around": 3.044, "median_bond_angstrom": 1.37}, "Pr": {"anions_around": 6.8, "median_bond_angstrom": 2.535}}, "largest_force_left_ev_angstrom": 0.048, "structure_from_learned_potential": {"lattice_angstrom": [[12.042, 0.0, 0.0], [0.0, 12.042, 0.0], [0.0, 0.0, 12.042]], "sites_fractional": [["B", 0.7235, 0.4987, 0.0662], ["O", 0.8471, 0.5279, 0.5021], ["O", 0.9208, 0.5065, 0.8408], ["O", 0.4069, 0.1962, 0.7313], ["B", 0.3488, 0.6494, 0.4353], ["O", 0.024, 0.8216, 0.7159], ["O", 0.2335, 0.7894, 0.0742], ["B", 0.424, 0.4178, 0.3453], ["O", 0.7283, 0.2188, 0.3279], ["Pr", 0.5613, 0.0902, 0.711], ["B", 0.8442, 0.4548, 0.9004], ["O", 0.9172, 0.3827, 0.0977], ["O", 0.5051, 0.5317, 0.7883], ["B", 0.3515, 0.2609, 0.8016], ["O", 0.0335, 0.266, 0.4197], ["B", 0.9871, 0.3139, 0.3284], ["O", 0.6118, 0.3705, 0.7483], ["O", 0.5529, 0.0151, 0.2621], ["O", 0.0551, 0.5102, 0.1419], ["O", 0.9464, 0.3685, 0.5687], ["O", 0.6956, 0.9385, 0.3764], ["B", 0.9014, 0.2549, 0.8678], ["O", 0.9561, 0.7569, 0.3447], ["Pr", 0.5755, 0.8649, 0.9394], ["O", 0.3974, 0.3244, 0.8833], ["B", 0.8177, 0.3313, 0.122], ["O", 0.8117, 0.2191, 0.1452], ["O", 0.4137, 0.6726, 0.3454], ["B", 0.512, 0.5253, 0.9009], ["O", 0.6444, 0.8877, 0.7406], ["B", 0.6811, 0.6955, 0.1513], ["B", 0.0544, 0.7975, 0.3189], ["O", 0.9128, 0.9185, 0.5816], ["B", 0.1693, 0.7473, 0.1583], ["B", 0.7868, 0.3032, 0.3784], ["O", 0.3508, 0.8968, 0.9676], ["B", 0.3253, 0.4313, 0.1268], ["B", 0.7612, 0.1668, 0.2309], ["O", 0.4291, 0.8583, 0.502], ["O", 0.5484, 0.2339, 0.9796], ["B", 0.5119, 0.0781, 0.1758], ["B", 0.3967, 0.4352, 0.5614], ["B", 0.4515, 0.9682, 0.5249], ["O", 0.0504, 0.3386, 0.2387], ["O", 0.7243, 0.3933, 0.1159], ["B", 0.0073, 0.4086, 0.1587], ["O", 0.4468, 0.6555, 0.1528], ["B", 0.0352, 0.3147, 0.5235], ["O", 0.7765, 0.4252, 0.6537], ["B", 0.4114, 0.2657, 0.2123], ["O", 0.7278, 0.2319, 0.6884], ["O", 0.5484, 0.0537, 0.0691], ["O", 0.5417, 0.4299, 0.9566], ["O", 0.1287, 0.8377, 0.3989], ["Pr", 0.9625, 0.5594, 0.6717], ["O", 0.7041, 0.7169, 0.2585], ["B", 0.1638, 0.3531, 0.8137], ["O", 0.2438, 0.6094, 0.4234], ["B", 0.08, 0.2415, 0.9562], ["O", 0.093, 0.8084, 0.2109], ["O", 0.1364, 0.5085, 0.5589], ["O", 0.7711, 0.515, 0.9645], ["B", 0.4971, 0.3266, 0.9389], ["O", 0.6579, 0.7755, 0.0715], ["B", 0.1608, 0.5347, 0.1739], ["O", 0.3754, 0.3286, 0.1258], ["B", 0.3585, 0.9847, 0.8906], ["B", 0.8306, 0.1788, 0.6875], ["O", 0.4246, 0.3077, 0.3173], ["O", 0.1443, 0.4323, 0.737], ["O", 0.1374, 0.31, 0.5776], ["O", 0.2363, 0.2661, 0.7862], ["O", 0.1092, 0.3443, 0.9124], ["O", 0.4344, 0.1562, 0.194], ["O", 0.9728, 0.2101, 0.9456], ["O", 0.6727, 0.8418, 0.5445], ["O", 0.4882, 0.6207, 0.9614], ["O", 0.6277, 0.07, 0.8959], ["O", 0.5646, 0.0026, 0.5121], ["O", 0.154, 0.1733, 0.0078], ["O", 0.8399, 0.0934, 0.6158], ["Pr", 0.2164, 0.1006, 0.6536], ["B", 0.1667, 0.6029, 0.5065], ["O", 0.7587, 0.3435, 0.4771], ["B", 0.1208, 0.8819, 0.6963], ["B", 0.8288, 0.418, 0.5396], ["B", 0.4344, 0.6084, 0.2555], ["O", 0.3864, 0.6732, 0.5405], ["O", 0.8772, 0.7302, 0.6196], ["O", 0.037, 0.0754, 0.6003], ["B", 0.6631, 0.0024, 0.2866], ["B", 0.4493, 0.7644, 0.563], ["O", 0.4464, 0.4946, 0.2633], ["O", 0.2339, 0.4481, 0.1902], ["O", 0.6761, 0.5822, 0.1222], ["O", 0.1664, 0.8759, 0.5872], ["O", 0.7414, 0.055, 0.2233], ["O", 0.3992, 0.4516, 0.4484], ["O", 0.438, 0.9757, 0.8155], ["O", 0.3575, 0.5096, 0.0505], ["O", 0.1959, 0.6401, 0.1868], ["B", 0.9376, 0.0296, 0.6], ["B", 0.7099, 0.3462, 0.6961], ["O", 0.4982, 0.445, 0.6111], ["O", 0.9073, 0.2014, 0.7669], ["B", 0.9354, 0.8228, 0.64], ["O", 0.1723, 0.9495, 0.7657], ["B", 0.4305, 0.5955, 0.058], ["O", 0.1943, 0.9846, 0.0513], ["B", 0.5371, 0.4504, 0.7161], ["B", 0.1862, 0.4135, 0.6201], ["B", 0.5759, 0.124, 0.9785], ["B", 0.1333, 0.8052, 0.5054], ["O", 0.3052, 0.4132, 0.6202], ["O", 0.878, 0.3449, 0.3228], ["O", 0.3849, 0.0416, 0.5691], ["O", 0.8293, 0.3382, 0.8907], ["O", 0.2942, 0.0783, 0.9092], ["B", 0.2558, 0.8907, 0.0335], ["O", 0.1079, 0.6956, 0.5375], ["B", 0.6449, 0.9277, 0.476], ["O", 0.5265, 0.7601, 0.6463], ["B", 0.2121, 0.079, 0.9897], ["B", 0.6173, 0.8308, 0.6508], ["Pr", 0.7996, 0.7, 0.4203]]}, "structure_after_r2scan": {"lattice_angstrom": [[12.198, 0.125, -0.344], [0.125, 11.517, 0.398], [-0.344, 0.398, 12.249]], "sites_fractional": [["B", 0.7154, 0.4898, 0.0724], ["O", 0.846, 0.5283, 0.5025], ["O", 0.891, 0.5247, 0.8432], ["O", 0.4034, 0.2077, 0.726], ["B", 0.3354, 0.661, 0.4148], ["O", 0.0426, 0.8401, 0.7134], ["O", 0.2267, 0.7718, 0.0647], ["B", 0.4094, 0.4096, 0.3456], ["O", 0.7364, 0.2033, 0.3422], ["Pr", 0.5517, 0.0852, 0.7118], ["B", 0.8249, 0.4639, 0.906], ["O", 0.9063, 0.3796, 0.1042], ["O", 0.4922, 0.5408, 0.7843], ["B", 0.3491, 0.2623, 0.8001], ["O", 0.0155, 0.2723, 0.4265], ["B", 0.9704, 0.3355, 0.3372], ["O", 0.6151, 0.3889, 0.7497], ["O", 0.5649, 0.973, 0.2634], ["O", 0.054, 0.5051, 0.1053], ["O", 0.9442, 0.3593, 0.582], ["O", 0.7036, 0.9099, 0.3998], ["B", 0.894, 0.2574, 0.8833], ["O", 0.0027, 0.7447, 0.3501], ["Pr", 0.5584, 0.8458, 0.9358], ["O", 0.3948, 0.3205, 0.8833], ["B", 0.8152, 0.3186, 0.1334], ["O", 0.8226, 0.2028, 0.1688], ["O", 0.3892, 0.6832, 0.321], ["B", 0.5039, 0.5297, 0.8955], ["O", 0.6268, 0.871, 0.7531], ["B", 0.6948, 0.6893, 0.1527], ["B", 0.0933, 0.8014, 0.3288], ["O", 0.9273, 0.939, 0.572], ["B", 0.1814, 0.7347, 0.1607], ["B", 0.7843, 0.2996, 0.384], ["O", 0.3404, 0.8792, 0.9525], ["B", 0.3273, 0.4172, 0.1127], ["B", 0.7693, 0.1496, 0.2515], ["O", 0.4276, 0.8744, 0.4839], ["O", 0.5497, 0.2254, 0.9855], ["B", 0.5215, 0.0531, 0.1822], ["B", 0.3857, 0.4415, 0.5577], ["B", 0.4619, 0.9807, 0.5165], ["O", 0.0357, 0.3779, 0.2587], ["O", 0.7168, 0.3736, 0.1149], ["B", 0.9963, 0.4191, 0.1557], ["O", 0.4414, 0.6573, 0.1408], ["B", 0.0277, 0.3084, 0.5312], ["O", 0.7759, 0.422, 0.6522], ["B", 0.4238, 0.2535, 0.2192], ["O", 0.7165, 0.2281, 0.7031], ["O", 0.5396, 0.0335, 0.0748], ["O", 0.5368, 0.4294, 0.9546], ["O", 0.1488, 0.8661, 0.4079], ["Pr", 0.9556, 0.5473, 0.6776], ["O", 0.733, 0.7155, 0.2532], ["B", 0.1595, 0.3555, 0.8003], ["O", 0.2314, 0.6212, 0.4133], ["B", 0.0811, 0.2463, 0.9522], ["O", 0.1417, 0.8089, 0.2289], ["O", 0.119, 0.5215, 0.5411], ["O", 0.7541, 0.5191, 0.9717], ["B", 0.4946, 0.3216, 0.9408], ["O", 0.6668, 0.768, 0.0674], ["B", 0.1587, 0.5166, 0.1476], ["O", 0.3908, 0.3169, 0.1253], ["B", 0.3496, 0.9796, 0.8799], ["B", 0.8234, 0.1784, 0.7055], ["O", 0.4186, 0.2958, 0.3211], ["O", 0.1378, 0.4424, 0.7214], ["O", 0.1376, 0.3142, 0.5729], ["O", 0.2345, 0.2681, 0.7817], ["O", 0.0996, 0.3484, 0.8898], ["O", 0.4626, 0.1425, 0.2154], ["O", 0.975, 0.219, 0.9618], ["O", 0.6747, 0.8222, 0.5722], ["O", 0.4812, 0.6271, 0.9547], ["O", 0.6058, 0.0542, 0.9012], ["O", 0.5776, 0.9987, 0.5181], ["O", 0.1657, 0.1797, 0.0004], ["O", 0.8419, 0.1029, 0.6298], ["Pr", 0.2285, 0.1185, 0.6356], ["B", 0.1665, 0.62, 0.5017], ["O", 0.7615, 0.3344, 0.4819], ["B", 0.1344, 0.9058, 0.7002], ["B", 0.8273, 0.4127, 0.5431], ["B", 0.4163, 0.6117, 0.2432], ["O", 0.3865, 0.6782, 0.5148], ["O", 0.9133, 0.7367, 0.6044], ["O", 0.0351, 0.1102, 0.6017], ["B", 0.6714, 0.9721, 0.3009], ["B", 0.4425, 0.7716, 0.5463], ["O", 0.4242, 0.4929, 0.2617], ["O", 0.2272, 0.4193, 0.1541], ["O", 0.6786, 0.5691, 0.1381], ["O", 0.18, 0.9106, 0.5936], ["O", 0.7468, 0.0343, 0.2458], ["O", 0.3862, 0.4385, 0.446], ["O", 0.4209, 0.9714, 0.803], ["O", 0.3571, 0.5073, 0.0424], ["O", 0.1941, 0.617, 0.185], ["B", 0.9426, 0.0529, 0.6022], ["B", 0.7052, 0.3494, 0.7006], ["O", 0.4862, 0.4532, 0.611], ["O", 0.8961, 0.1972, 0.7897], ["B", 0.9596, 0.8367, 0.6304], ["O", 0.1825, 0.9752, 0.7694], ["B", 0.427, 0.5961, 0.0498], ["O", 0.1984, 0.9777, 0.0392], ["B", 0.5294, 0.462, 0.7141], ["B", 0.1772, 0.4263, 0.6074], ["B", 0.5652, 0.1084, 0.9839], ["B", 0.1588, 0.8326, 0.5154], ["O", 0.2944, 0.4326, 0.6132], ["O", 0.8602, 0.3575, 0.3218], ["O", 0.4026, 0.0597, 0.5614], ["O", 0.8182, 0.3413, 0.8977], ["O", 0.3075, 0.0832, 0.9146], ["B", 0.2529, 0.8769, 0.0207], ["O", 0.1494, 0.7186, 0.5547], ["B", 0.6524, 0.911, 0.4958], ["O", 0.5074, 0.762, 0.6412], ["B", 0.2223, 0.0808, 0.9841], ["B", 0.6048, 0.8174, 0.662], ["Pr", 0.8349, 0.7107, 0.4119]]}, "run_times": ["r²SCAN and HSE06 on the channel's crystal in our DFT code (4 atoms): 11 s on 16 vCPUs (Intel Xeon).", "melt, quench and vibrations of the glass with PET-MAD, 6 runs (125 atoms): 2,729 to 3,702 s each on 4 vCPUs (AMD EPYC).", "r²SCAN relaxation of the glass in our DFT code, 6 runs (125 atoms): 337 to 1,354 s each on 16 vCPUs (Intel Xeon).", "levels of the glass in our DFT code, once with HSE06 and twice with dielectric-dependent PBE0, 6 runs (125 atoms): 328 to 942 s each on 16 vCPUs (Intel Xeon).", "melt and quench of the insulator on the channel with PET-MAD, 10 runs (307 atoms): 874 to 2,074 s each on 16 vCPUs (AMD EPYC, Intel Xeon).", "r²SCAN relaxation of the stack in our DFT code, 10 runs (397 atoms): 694 to 1,571 s each on 16 vCPUs (Intel Xeon)."]}